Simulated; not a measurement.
{"series": "Capture at the levels of La_Hf–H_i in monoclinic HfO₂", "what_changes": "the charge", "about": "These values are gathered from the members' own records, and the series may have further members that aren't given here. A pair of members is compared in the methods that have both. The methods disagree on it if two put it in opposite orders, each by more than any stated margin, and it's otherwise too close to tell if one is within that margin. Signs are counted likewise. A percentage is null where the mean size is within the margin. Agreement between methods doesn't show that they're right.", "quantities": [{"quantity": "the level above the valence band, in eV", "methods_and_checks": ["DFT, in supercells of 120 to 224 sites, with the screened hybrid HSE06, r²SCAN with 1/ε∞ of exact exchange (DD-r²SCAN), the middle-range hybrid HISS and plain r²SCAN. Each has its own band edges and its own curves, along the line between the two charges' minima. A small v is a vacancy. HSE06's levels passed their lab check, missing 55 measured ones, mostly in Si, Ge and GaN, by 0.13 eV on average (10% of the gap), while HISS's and r²SCAN's failed it. HSE06's differences within a host missed by 0.14 eV, nearly their own mean size, its only three in oxides were about 0.4 eV too shallow, and no gate oxide or silicon nitride was checked."], "members": [{"member": "(+2/+1)", "note": "Its own record has further notes. The search for starts, in HSE06 or r²SCAN, met a state well under its own lowest La_Hf–H_i(+2), at this charge or another, in which the host had rearranged further or another defect had formed. That state wasn't taken as a start.", "HSE06": 0.27, "DD-r²SCAN": 0.76, "HISS": 0.79}, {"member": "(+1/0)", "note": "Its own record has further notes. It's outside the gap in r²SCAN.", "HSE06": 0.58, "DD-r²SCAN": 1.01, "HISS": 0.99, "r²SCAN": -0.03}, {"member": "(0/-1)", "note": "-1 is never the stable charge. It's outside the gap in r²SCAN.", "HSE06": 5.59, "DD-r²SCAN": 6.1, "HISS": 6.35, "r²SCAN": 4.71}], "agreement": {"margin": 0.03, "all methods": {"on_each_member's_sign": {"disagree": 0}, "on_each_pair's_order": {"agree": 3, "disagree": 0}}, "DD-r²SCAN against HSE06": {"on_each_member's_sign": {"agree": 3, "disagree": 0}, "on_each_pair's_order": {"agree": 3, "disagree": 0}, "mean_difference": 0.477, "mean_absolute_difference_as_percent_of_the_mean_size": 22.2, "mean_absolute_difference_in_changes_between_members_as_percent_of_their_mean_size": 1.5}, "HISS against HSE06": {"on_each_member's_sign": {"agree": 3, "disagree": 0}, "on_each_pair's_order": {"agree": 3, "disagree": 0}, "mean_difference": 0.563, "mean_absolute_difference_as_percent_of_the_mean_size": 26.2, "mean_absolute_difference_in_changes_between_members_as_percent_of_their_mean_size": 6.6}, "r²SCAN against HSE06": {"on_each_member's_sign": {"disagree": 0}, "on_each_pair's_order": {"disagree": 0}, "mean_difference": -0.745, "mean_absolute_difference_as_percent_of_the_mean_size": 24.1, "mean_absolute_difference_in_changes_between_members_as_percent_of_their_mean_size": 5.4}}}, {"quantity": "the mean of the two charges' relaxation energies, in eV", "methods_and_checks": ["DFT, in supercells of 120 to 224 sites, with the screened hybrid HSE06, r²SCAN with 1/ε∞ of exact exchange (DD-r²SCAN), the middle-range hybrid HISS and plain r²SCAN. Each has its own band edges and its own curves, along the line between the two charges' minima. A small v is a vacancy. These missed their lab check: 20 in HSE06, mostly in GaN, were too large by 0.17 eV on average (53% of their mean), as an offset and not a factor, though changes within a host were good to 28%."], "members": [{"member": "(+2/+1)", "note": "Its own record has further notes. HSE06's, DD-r²SCAN's and HISS's rest on an extended curve.", "HSE06": 1.17, "DD-r²SCAN": 1.26, "HISS": 1.42}, {"member": "(+1/0)", "note": "Its own record has further notes. HSE06's, DD-r²SCAN's and r²SCAN's rest on an extended curve.", "HSE06": 1.3, "DD-r²SCAN": 1.41, "HISS": 1.49}, {"member": "(0/-1)", "note": "-1 is never the stable charge. HSE06's, DD-r²SCAN's, HISS's and r²SCAN's rest on an extended curve.", "HSE06": 0.86, "DD-r²SCAN": 0.98}]}, {"quantity": "the classical barrier to capturing an electron, in eV, where the level is in the gap and the curves give one under 2.5", "methods_and_checks": ["DFT, in supercells of 120 to 224 sites, with the screened hybrid HSE06, r²SCAN with 1/ε∞ of exact exchange (DD-r²SCAN), the middle-range hybrid HISS and plain r²SCAN. Each has its own band edges and its own curves, along the line between the two charges' minima. A small v is a vacancy. These missed their lab check: half of 16 in HSE06 were 0.12 to 2.3 eV where the measured activation energy is under 0.09, so a high one doesn't show that the real capture is slow."], "members": [{"member": "(+2/+1)", "note": "Its own record has further notes. HSE06's is over 2.5."}, {"member": "(+1/0)", "note": "Its own record has further notes."}, {"member": "(0/-1)", "note": "-1 is never the stable charge. HSE06's, DD-r²SCAN's and HISS's rest on an extended curve.", "DD-r²SCAN": 0.05}]}, {"quantity": "the classical barrier to capturing a hole, in eV, where the level is in the gap and the curves give one under 2.5", "methods_and_checks": ["DFT, in supercells of 120 to 224 sites, with the screened hybrid HSE06, r²SCAN with 1/ε∞ of exact exchange (DD-r²SCAN), the middle-range hybrid HISS and plain r²SCAN. Each has its own band edges and its own curves, along the line between the two charges' minima. A small v is a vacancy. These missed their lab check: half of 16 in HSE06 were 0.12 to 2.3 eV where the measured activation energy is under 0.09, so a high one doesn't show that the real capture is slow."], "members": [{"member": "(+2/+1)", "note": "Its own record has further notes. HSE06's, DD-r²SCAN's and HISS's rest on an extended curve.", "DD-r²SCAN": 0.04, "HISS": 0.07}, {"member": "(+1/0)", "note": "Its own record has further notes. HSE06's and DD-r²SCAN's rest on an extended curve.", "HSE06": 0.07, "DD-r²SCAN": 0.01, "HISS": 0.02}, {"member": "(0/-1)", "note": "-1 is never the stable charge. HSE06's is over 2.5."}]}]}